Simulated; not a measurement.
{"formula": "GdHfN2", "space_group": "R-3m", "property": "orbital make-up of the electronic states", "method": {"name": "r²SCAN, with Löwdin's projections of the states", "program": "our DFT code", "known_error": "In our tests on 61 crystals, our DFT code and VASP agreed within 0.05 eV on a centre and 1 point on a share nine times in ten, but another choice of orbitals often changes a share by 10 to 60% of itself, and typically moves a centre by 0.1 eV, or by 0.3 for an early metal's d and 0.7 for a metal's p."}, "notes": ["Our DFT code projects the states on free atoms' orbitals, made orthogonal by Löwdin's method, and our own script averages over energy, so counts and shares are approximate.", "A shell's centre is the mean energy of the middle 80% of its filled states, over all its element's atoms, and its marks are the means around their 10% and 90% points. Its count includes its share of the bonds, so a formally empty shell has one too.", "What a shell has below the lowest energy that is counted, as in the 2s bands of N, O and F, is left out, so its count can be short.", "r²SCAN puts Gd's filled 4f states about 3 eV too high, and its empty ones too low.", "Energies are from the Fermi level, and states are counted down to −12 eV. A shell may have gaps between its marks, so its centre is a mean and needn't be a level. Weight in a distant band can pull a mark far out, and the centre too.", "Densities of states are of both spins, and are converged to about 5%, except beside narrow peaks and in dips. Those at the Fermi level are averaged over about 0.1 eV, so beside a steep edge they take in its tail.", "The rest of the states lies in shells that aren't named, such as most elements' outer s, or in no orbital, as between the atoms. Most metals' empty p shells aren't projected on, so their neighbours' counts and shares take in part of that weight.", "The d shell of Gd is wide enough to take in part of the neighbours' states, so its weight in the filled states and at the Fermi level can be too high.", "These states are calculated without spin–orbit coupling, which would split Gd 4f and Hf 5d.", "The remaining notes are on the crystal's structure and ground state.", "r²SCAN can choose the wrong magnetic order in a metal."], "structure": {"cell": {"a": 3.311, "c": 16.65}, "sites": [["Gd", "3a", 0, 0, 0], ["Hf", "3b", 0, 0, 0.5], ["N", "6c", 0, 0, 0.2397]], "relaxed_in": "r²SCAN", "starting_structure": "a calculated one, made by putting other elements into a structure from the Materials Project or the Crystallography Open Database and relaxing it with the learned potential PET-OMat"}, "values": {"filled_shells": {"Gd 5d": {"electrons_per_atom": 1.7, "centre_eV": -3.75, "lower_mark_eV": -6.1, "upper_mark_eV": -0.5}, "Gd 4f": {"electrons_per_atom": 7.1, "centre_eV": -4.96, "lower_mark_eV": -5.3, "upper_mark_eV": -4.5}, "Hf 5d": {"electrons_per_atom": 2.1, "centre_eV": -4.46, "lower_mark_eV": -6.3, "upper_mark_eV": -1.1}, "N 2p": {"electrons_per_atom": 4.1, "centre_eV": -4.51, "lower_mark_eV": -6.1, "upper_mark_eV": -3.1}}, "states_at_the_fermi_level_per_eV_per_atom": 0.24, "mean_states_per_eV_per_atom_in_ranges_from_the_fermi_level": {"−1.5 to 0 eV": 0.15, "−0.3 to 0 eV": 0.21, "0 to 0.3 eV": 0.23, "0 to 1.5 eV": 0.35}, "shares_at_the_fermi_level_percent": {"Gd 5d": 40, "Hf 5d": 33, "N 2p": 16, "Gd 4f": 7, "the rest": 3}, "states_at_the_fermi_level_per_eV_per_atom_of_its_element": {"Gd 5d": 0.39, "Gd 4f": 0.066, "Hf 5d": 0.32, "N 2p": 0.078}}, "ground_state": {"method": "r²SCAN", "program": "our DFT code", "energy_above_hull_meV_per_atom": 0, "magnetic_order": "antiferromagnetic"}, "notes_on_the_results": {"notes": ["Within 1.5 eV of the Fermi level the density of states, per eV and atom and averaged over about 0.1 eV, is highest (0.60) at the upper end of that range. Within 1.5 eV of the Fermi level it is lowest (0.069) at the lower end of that range."]}, "run_times": {"this_property": ["Our DFT code, r²SCAN single point with density of states (16 atoms, 294 k-points, 1,440-point k-mesh for the density of states, spin-polarised): 2.6 min on 16 vCPUs (Intel Xeon)."]}}